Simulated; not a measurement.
{"formula": "Cu2CdSiTe2Se2", "space_group": "Fmm2", "property": "point defect", "of": {"defect": "N on Se's site"}, "method": {"name": "HSE06 supercell at one k-point, with the atoms held where r²SCAN+rVV10 left them after a search in PBEsol, and corrected for its size", "program": "VASP 6.6.1, with our DFT code for the band gap and the permittivities, and pydefect 0.10.1 for the correction"}, "notes": ["Charges from +1 to −1 were calculated, in a supercell of 48 atoms whose images lie 11.0 Å apart. There, at one mean-value k-point, away from Γ, VASP relaxed eight defect structures with PBEsol, and then, with r²SCAN+rVV10, the best at each charge that the defect held. A relaxation stops, often at its first step in the second functional, once it is predicted to gain under 4 meV more in the first or 8 meV in the second, and that gain is counted. One that runs out of steps may have up to 50 meV left. The size correction (after Kumagai and Oba) uses a static permittivity of 11.5 to 12.5 by axis.", "Only the nearest neighbours are listed, so longer bonds may be left out.", "A shallow level's depth isn't the hybrid's own, since the model takes its mass and permittivity from the study in r²SCAN.", "The remaining notes are on the crystal's structure and ground state.", "r²SCAN+rVV10 puts Cu's and Ag's filled d levels too high, so such a compound's gap is typically 0.6 to 1.1 eV too narrow, and can close."], "caution": "Some of these results are doubtful; see the notes after them.", "structure": {"cell": {"a": 8.347, "b": 8.419, "c": 11.27}, "sites": [["Cu", "8b", 0.25, 0.25, 0], ["Cd", "4a", 0, 0, 0.2271], ["Si", "4a", 0, 0, 0.7296], ["Te", "8c", 0, 0.2308, 0.8715], ["Se", "8d", 0.2215, 0, 0.6047]], "relaxed_in": "r²SCAN+rVV10", "starting_structure": "a calculated one from the Open Quantum Materials Database"}, "values": {"host_band_gap_eV": 1.18, "stable_charges": [0, -1], "transition_levels": [{"charges": "0/-1", "above_valence_band_eV": 0.04, "below_conduction_band_eV": 1.14, "kind": "shallow acceptor"}]}, "ground_state": {"method": "r²SCAN+rVV10", "program": "our DFT code", "energy_above_hull_meV_per_atom": 32, "magnetic_order": "none"}, "notes_on_the_results": {"notes": ["VASP then ran HSE06 on two of the defect's structures and on the perfect cell, with the atoms held. Those are the states that were stable in r²SCAN or might become so, and the hybrid hasn't tested any other charge. The valence-band top is the perfect cell's highest level, moved by r²SCAN's step from its k-point to the true top, and the gap of 1.2 eV is HSE06's by our DFT code. These values leave out spin–orbit coupling, which narrows the ground state's gap by 0.09 eV.", "As the Fermi level rises through the gap, the defect's charge goes from 0 to −1. (0/−1) is shallow: no deeper state of its hole was found, and a hydrogen-like model with a calculated band mass of 0.48 free-electron masses binds it by roughly 0.045 eV. No positive state was found to be stable in the gap.", "Counting from the valence-band top, the study from r²SCAN+rVV10's energies, in the same gap, has (0/−1) shallow, about 0.045 eV from the valence-band top by a hydrogen-like model.", "At a charge of −1, it has 1 Si at 1.69 Å, 2 Cu at 1.97 Å and 1 Cd at 2.25 Å, where Se had 1 Si at 2.32 Å, 2 Cu at 2.42 Å and 1 Cd at 2.70 Å, and lies 0.3 Å off the site.", "In HSE06 some of the charge is in a band at a charge of 0, so that state is left out.", "These further numbers aren't settled. A state at a charge of 0 isn't counted, since some of the charge is in a band. If it is counted, then by HSE06's own states, at 0 and −1, (0/−1) lies 0.01 eV above the valence-band top. The energy of so spread a hole depends on the cell. At its one k-point, the perfect crystal's highest filled level lies 0.20 eV below the valence-band top, and the hole gains up to 0.11 eV by exchange with itself."], "on_the_method": {"known_error": "Only two deep acceptors' levels were checked, which were 0.06 and 0.13 eV deeper than measured."}}, "run_times": {"this_property": ["Our DFT code, r²SCAN single point, 2 runs (8 atoms): 12 s (4×4×4 k-mesh) and 23 s (200 k-points) on 4 vCPUs (AMD EPYC).", "Our DFT code, r²SCAN single point with band energies, 4 runs (8 atoms): from 16 s (5×5×5 k-mesh, bands at 4 k-points) to 46 s (128 k-points, bands at 110 k-points) on 4 vCPUs (AMD EPYC), summing to 99 s.", "Our DFT code, HSE06 single point with band energies (8 atoms, 75 k-points, bands at 1 k-point): 63 s on 16 vCPUs (AMD EPYC).", "Our DFT code, r²SCAN DFPT Γ-point phonons, permittivity and Born charges with their ground state (8 atoms, 200 k-points, further k-points of its own for the field's response): 97 s on 16 vCPUs (AMD EPYC).", "pydefect, finite-size charge corrections, 8 runs: 2 to 3 s each on 4 vCPUs (AMD EPYC), summing to 21 s.", "Its runs, timed or not, include those on the perfect crystal, and the semilocal search for the defect's structures."]}}